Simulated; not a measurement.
{"material": "amorphous AlYO₃ on monolayer MoS₂", "family": "amorphous insulators on monolayer channels", "design": {"channel": "MoS2", "host": "Y", "guest": "Al", "share": 0.5, "nitrogen": 0}, "what": "one periodic stack of amorphous AlYO₃ and monolayer MoS₂, with two interfaces", "formula": "Al24Mo12Y24H8O76S24", "method": "A stack is periodic, with one perfect trigonal prismatic sheet of 12 formula units between the two faces of a film of the insulator. The film was melted and quenched alone by the learned potential PET-MAD, with every mass set to 25 u, and four hydrogens on each face, which extra anions balance (two H₂O in an oxide). Restraints kept it within 21 Å, the anions apart, and each hydrogen on an anion near its face. That potential, with D3's dispersion, laid the sheet on the film and set the stack's height. Then r²SCAN+rVV10 relaxed its atoms for up to about eight steps at Γ, and r²SCAN at one other k-point lined up the sheet and the film's middle by the potentials at their atoms. The insulator's edges are medians over 6 cells of the glass alone, which PET-MAD quenched and r²SCAN relaxed. They are from PBE0 with 1/ε∞ of exact exchange, in one snapshot of PET-MAD's zero-point and 300 K vibrations. The sheet is cut from the 2H crystal, as r²SCAN+rVV10 relaxes that. Its edges are the free sheet's in HSE06, each moved as spin–orbit coupling moves r²SCAN's. The code is our DFT code, but for the crystal, the spin–orbit shifts and the glass's ε∞, which are VASP's.", "check_against_measurements": {"summary": "This method failed its check, against 20 barriers for holes by photoemission on MoS₂ and WS₂ of one or more layers. A change of insulator was 1.31 eV off (root mean square), where 0.5 was allowed and predicting no change gives 1.28. The values were 1.0 eV off, and the worst, one each of TiO₂ and ZnO, 2.5 eV. Three changes of channel on silica were 0.95 eV off, against 0.57. Six conduction edges by internal photoemission were from 0.4 eV too low to 1.4 eV too high. These figures are from before hydrogen was tethered to the anions in the melt. The channel's gap, which the barrier for electrons subtracts, is unchecked, as are the density, the permittivity and the bonds.", "properties": {}}, "caveats": ["The barriers rest on the dipoles of the film's faces, which the potential and the assumed amount of hydrogen set, and the standard errors leave that out. The potential feels no long-range field, and nothing keeps a film unpolarised. So a stack's barriers are for the film's middle, between faces whose own can differ by 2 eV. An insulator that is grown on a sheet may meet it quite differently, and its screening of the sheet's gap isn't included.", "A stack has a gap if r²SCAN gives it over 0.3 eV at its one k-point. The others are averaged in, and the mean is unsound if they are the majority.", "By our own rule, a cell is partly crystallised if its cations' strongest Bragg peak is over half a perfect crystal's. Glassy ones have 0.15 to 0.4 of it, and some lie between.", "The hybrid's gaps of these glasses can miss those of real films by about 2 eV either way. Silica's is 9.9 eV against a measured 8.9 (Afanas'ev and Stesmans, 2000).", "The quick quench leaves defects in some films, such as molecules of water, or silicon with under four anions."], "against_photoemission": "This very pair wasn't compared. In the check's Al₂O₃ on monolayer MoS₂, the insulator's conduction edge over the channel's valence edge is 0.31 eV above one group's measured value, and the barrier for holes is 0.61 eV below one group's measured value. In the check's Al₂O₃ on multilayer MoS₂, the barrier for holes is within 0.1 eV of the median of 2 series of measurements (whose values span 0.0 eV). In the check's Al₀.₅₇Hf₀.₄₃O₁.₇₂ on multilayer MoS₂, the barrier for holes is 0.18 eV below one group's measured value. In the check's Al₀.₇₁Hf₀.₂₉O₁.₆₅ on multilayer MoS₂, the barrier for holes is 0.25 eV below one group's measured value. This design may miss by another amount.", "this_stack": {"electron_barrier_ev": 2.789, "hole_barrier_ev": 1.54, "r2scan_gap_at_one_k_point_ev": 1.907}, "mean_of_all_stacks": {"electron_barrier_ev": 3.082, "hole_barrier_ev": 1.247, "percent_with_a_gap": 100.0}, "partly_crystallised": false, "strongest_bragg_peak_of_the_cations": 0.199, "closest_pair_across_without_hydrogen": {"atoms": "S–O", "angstrom": 2.8}, "hydrogens_on_no_anion": 0, "oxygens_with_two_or_more_hydrogens": 1, "quench_ps": 13.8, "structure_from_learned_potential": {"lattice_angstrom": [[11.0, 0.0, 0.0], [-5.5, 9.526, 0.0], [0.0, 0.0, 25.11]], "sites_fractional": [["Mo", 0.1537, 0.6393, 0.0574], ["S", 0.8162, 0.3015, 0.9989], ["S", 0.8195, 0.3043, 0.1216], ["Mo", 0.3203, 0.9727, 0.058], ["S", 0.9858, 0.637, 0.9961], ["S", 0.9884, 0.6398, 0.1201], ["Mo", 0.1542, 0.1379, 0.0582], ["S", 0.8189, 0.8043, 0.997], ["S", 0.821, 0.805, 0.1202], ["Mo", 0.3218, 0.4715, 0.0577], ["S", 0.9867, 0.1387, 0.9966], ["S", 0.9872, 0.1379, 0.1205], ["Mo", 0.4867, 0.8053, 0.0581], ["S", 0.1522, 0.47, 0.9961], ["S", 0.1529, 0.4704, 0.1178], ["Mo", 0.4882, 0.3055, 0.0593], ["S", 0.154, 0.9718, 0.9956], ["S", 0.1535, 0.9716, 0.1201], ["Mo", 0.653, 0.638, 0.0586], ["S", 0.3231, 0.3046, 0.9972], ["S", 0.3202, 0.3055, 0.1204], ["Mo", 0.8199, 0.9716, 0.0587], ["S", 0.4877, 0.639, 0.9961], ["S", 0.4865, 0.6388, 0.1202], ["Mo", 0.6515, 0.1372, 0.0599], ["S", 0.3209, 0.8064, 0.9959], ["S", 0.3199, 0.8066, 0.1195], ["Mo", 0.8195, 0.4712, 0.0593], ["S", 0.488, 0.1397, 0.9968], ["S", 0.4849, 0.1377, 0.1211], ["Mo", 0.9876, 0.8054, 0.0579], ["S", 0.6538, 0.472, 0.997], ["S", 0.6541, 0.4734, 0.1211], ["Mo", 0.9844, 0.3026, 0.0586], ["S", 0.6538, 0.9734, 0.9968], ["S", 0.6527, 0.9704, 0.1208], ["O", 0.0333, 0.1246, 0.3843], ["O", 0.8073, 0.1053, 0.3154], ["O", 0.4383, 0.1937, 0.7433], ["Al", 0.2296, 0.4482, 0.7215], ["O", 0.1426, 0.7876, 0.5299], ["Al", 0.2689, 0.9279, 0.5752], ["O", 0.9134, 0.3517, 0.7885], ["O", 0.8682, 0.3626, 0.505], ["O", 0.4988, 0.9522, 0.375], ["Al", 0.2947, 0.455, 0.8467], ["O", 0.9104, 0.9103, 0.3133], ["O", 0.6798, 0.1464, 0.7535], ["O", 0.0306, 0.376, 0.3327], ["O", 0.4003, 0.9122, 0.7177], ["O", 0.2178, 0.7738, 0.623], ["O", 0.593, 0.1715, 0.6589], ["Al", 0.9394, 0.7656, 0.2887], ["O", 0.7104, 0.8622, 0.4241], ["Y", 0.0351, 0.5657, 0.3835], ["Y", 0.9206, 0.7239, 0.5064], ["Al", 0.6914, 0.4873, 0.3156], ["Y", 0.279, 0.8921, 0.3578], ["Al", 0.8129, 0.3982, 0.5664], ["O", 0.2038, 0.051, 0.3515], ["Y", 0.4469, 0.7561, 0.6725], ["O", 0.9579, 0.1031, 0.745], ["O", 0.135, 0.4665, 0.4427], ["Y", 0.6863, 0.5358, 0.8306], ["O", 0.4162, 0.7203, 0.4884], ["Y", 0.2781, 0.5431, 0.3033], ["Y", 0.8238, 0.3153, 0.2852], ["Y", 0.4818, 0.3378, 0.4928], ["O", 0.4273, 0.4858, 0.4561], ["O", 0.5891, 0.9559, 0.8358], ["O", 0.9012, 0.3789, 0.8941], ["Al", 0.3032, 0.6172, 0.4378], ["O", 0.1218, 0.5042, 0.5565], ["O", 0.5607, 0.6277, 0.5781], ["Y", 0.0274, 0.8477, 0.8205], ["O", 0.8591, 0.207, 0.4211], ["O", 0.637, 0.2985, 0.4435], ["Y", 0.3774, 0.2333, 0.8345], ["O", 0.017, 0.7788, 0.3539], ["O", 0.6484, 0.4838, 0.7463], ["Al", 0.5079, 0.2401, 0.6213], ["O", 0.9099, 0.6245, 0.8503], ["O", 0.8032, 0.4439, 0.3531], ["O", 0.9164, 0.5792, 0.5743], ["O", 0.4087, 0.6289, 0.3785], ["Y", 0.452, 0.9249, 0.4669], ["O", 0.6176, 0.3306, 0.2764], ["Al", 0.1036, 0.6485, 0.5739], ["O", 0.8021, 0.7683, 0.7926], ["Al", 0.7461, 0.2319, 0.4619], ["O", 0.3545, 0.3284, 0.5661], ["O", 0.2407, 0.7292, 0.4159], ["O", 0.0183, 0.2254, 0.525], ["Y", 0.596, 0.6929, 0.4866], ["Al", 0.0242, 0.9409, 0.3727], ["O", 0.3313, 0.0932, 0.6213], ["O", 0.0472, 0.864, 0.7274], ["O", 0.9094, 0.5932, 0.4416], ["O", 0.272, 0.6256, 0.7316], ["O", 0.3109, 0.9876, 0.4401], ["O", 0.8909, 0.1294, 0.8422], ["O", 0.7686, 0.6368, 0.28], ["Al", 0.518, 0.094, 0.7225], ["O", 0.1788, 0.7645, 0.8028], ["Y", 0.3982, 0.7856, 0.802], ["Y", 0.8452, 0.3429, 0.705], ["O", 0.9615, 0.9666, 0.8841], ["O", 0.6078, 0.4978, 0.3751], ["Al", 0.9925, 0.2415, 0.7898], ["O", 0.1925, 0.034, 0.5382], ["Al", 0.4387, 0.4747, 0.6109], ["Al", 0.2234, 0.205, 0.3799], ["Y", 0.6341, 0.8853, 0.3469], ["Al", 0.1979, 0.0318, 0.4683], ["O", 0.9399, 0.5698, 0.7039], ["Y", 0.1564, 0.7476, 0.7123], ["Y", 0.8241, 0.6855, 0.7112], ["O", 0.5128, 0.3891, 0.6507], ["O", 0.315, 0.3437, 0.7285], ["Y", 0.1433, 0.0968, 0.7207], ["Y", 0.6496, 0.0794, 0.5853], ["O", 0.1801, 0.6708, 0.3127], ["Al", 0.483, 0.365, 0.7211], ["O", 0.2403, 0.618, 0.2233], ["Y", 0.748, 0.9393, 0.7836], ["O", 0.4385, 0.9837, 0.5525], ["Y", 0.8812, 0.0373, 0.4718], ["O", 0.277, 0.2084, 0.4463], ["O", 0.5976, 0.3041, 0.8513], ["O", 0.5021, 0.7182, 0.2835], ["O", 0.3137, 0.3655, 0.3467], ["Al", 0.23, 0.1569, 0.5881], ["Al", 0.0977, 0.6437, 0.2473], ["O", 0.1657, 0.3852, 0.7945], ["O", 0.6845, 0.548, 0.4825], ["Al", 0.447, 0.4916, 0.3876], ["Y", 0.7219, 0.1954, 0.8427], ["Al", 0.9416, 0.2079, 0.3619], ["Y", 0.0766, 0.3259, 0.6123], ["O", 0.8514, 0.296, 0.612], ["O", 0.797, 0.8472, 0.5315], ["O", 0.8118, 0.7749, 0.6418], ["O", 0.238, 0.299, 0.8859], ["O", 0.065, 0.7818, 0.2438], ["O", 0.1158, 0.1567, 0.6339], ["O", 0.9519, 0.4785, 0.2385], ["Y", 0.0521, 0.5414, 0.8373], ["Al", 0.0432, 0.387, 0.5006], ["O", 0.1839, 0.0689, 0.8056], ["Al", 0.7333, 0.4808, 0.4224], ["O", 0.6222, 0.3037, 0.5648], ["O", 0.2841, 0.6048, 0.8587], ["O", 0.6332, 0.8929, 0.6174], ["O", 0.0182, 0.9291, 0.4468], ["O", 0.5607, 0.7836, 0.7422], ["O", 0.0556, 0.3622, 0.6945], ["O", 0.6818, 0.0717, 0.4975], ["O", 0.3226, 0.5074, 0.6484], ["Al", 0.7121, 0.7941, 0.596], ["O", 0.4567, 0.4658, 0.8339], ["H", 0.2218, 0.5677, 0.1899], ["H", 0.9121, 0.9903, 0.2964], ["H", 0.5715, 0.3262, 0.2433], ["H", 0.52, 0.7335, 0.2459], ["H", 0.8651, 0.4286, 0.914], ["H", 0.9043, 0.9236, 0.9151], ["H", 0.9342, 0.04, 0.8691], ["H", 0.1407, 0.2323, 0.8928]]}, "structure_after_r2scan": {"lattice_angstrom": [[11.0, 0.0, 0.0], [-5.5, 9.526, 0.0], [0.0, 0.0, 25.11]], "sites_fractional": [["Mo", 0.1935, 0.6128, 0.0567], ["S", 0.8594, 0.2763, 0.9964], ["S", 0.8586, 0.2777, 0.1205], ["Mo", 0.3594, 0.9453, 0.0562], ["S", 0.0261, 0.6113, 0.9947], ["S", 0.0274, 0.6133, 0.119], ["Mo", 0.1933, 0.1119, 0.0569], ["S", 0.8589, 0.778, 0.995], ["S", 0.86, 0.778, 0.1195], ["Mo", 0.3602, 0.4448, 0.0564], ["S", 0.0263, 0.1128, 0.9955], ["S", 0.0265, 0.1107, 0.1198], ["Mo", 0.526, 0.7782, 0.0564], ["S", 0.1915, 0.4445, 0.9951], ["S", 0.194, 0.4447, 0.1183], ["Mo", 0.5268, 0.2784, 0.0571], ["S", 0.1922, 0.9454, 0.9941], ["S", 0.1931, 0.945, 0.1189], ["Mo", 0.6929, 0.6117, 0.0573], ["S", 0.3609, 0.2779, 0.9946], ["S", 0.3601, 0.2787, 0.119], ["Mo", 0.8596, 0.9448, 0.0574], ["S", 0.5266, 0.6115, 0.9942], ["S", 0.5256, 0.6117, 0.119], ["Mo", 0.6928, 0.1111, 0.0578], ["S", 0.3596, 0.7786, 0.9939], ["S", 0.3607, 0.7804, 0.1183], ["Mo", 0.86, 0.4445, 0.0577], ["S", 0.5279, 0.1126, 0.9946], ["S", 0.5249, 0.1109, 0.1193], ["Mo", 0.0264, 0.7787, 0.0568], ["S", 0.6936, 0.4452, 0.9952], ["S", 0.6931, 0.4452, 0.1197], ["Mo", 0.0252, 0.2774, 0.058], ["S", 0.6937, 0.9457, 0.9948], ["S", 0.692, 0.9433, 0.1195], ["O", 0.0279, 0.1327, 0.3846], ["O", 0.8023, 0.1121, 0.3162], ["O", 0.428, 0.1992, 0.7406], ["Al", 0.2213, 0.4544, 0.7246], ["O", 0.136, 0.7955, 0.5304], ["Al", 0.2613, 0.9359, 0.5754], ["O", 0.9003, 0.3576, 0.7902], ["O", 0.8599, 0.3681, 0.5058], ["O", 0.493, 0.9594, 0.3748], ["Al", 0.2765, 0.4669, 0.8521], ["O", 0.9069, 0.9206, 0.3124], ["O", 0.6671, 0.1504, 0.7536], ["O", 0.0246, 0.3847, 0.3332], ["O", 0.3846, 0.9163, 0.7202], ["O", 0.2092, 0.7802, 0.6242], ["O", 0.5821, 0.1719, 0.6582], ["Al", 0.9325, 0.7747, 0.2877], ["O", 0.7058, 0.8691, 0.4238], ["Y", 0.0299, 0.5752, 0.3841], ["Y", 0.9128, 0.7315, 0.5066], ["Al", 0.686, 0.4973, 0.3159], ["Y", 0.2743, 0.9017, 0.3582], ["Al", 0.8049, 0.405, 0.5671], ["O", 0.1981, 0.0592, 0.3515], ["Y", 0.4325, 0.7624, 0.6733], ["O", 0.9396, 0.1095, 0.7483], ["O", 0.1271, 0.474, 0.4435], ["Y", 0.6686, 0.5515, 0.8314], ["O", 0.4096, 0.7269, 0.489], ["Y", 0.2716, 0.5512, 0.3033], ["Y", 0.8142, 0.3197, 0.2876], ["Y", 0.474, 0.3471, 0.493], ["O", 0.4185, 0.4948, 0.4556], ["O", 0.5718, 0.9629, 0.8373], ["O", 0.8635, 0.3845, 0.8951], ["Al", 0.2966, 0.6224, 0.4386], ["O", 0.1145, 0.5121, 0.5571], ["O", 0.5537, 0.6333, 0.5778], ["Y", 0.011, 0.8578, 0.8207], ["O", 0.8538, 0.2164, 0.4215], ["O", 0.6299, 0.3061, 0.4438], ["Y", 0.3601, 0.2563, 0.8271], ["O", 0.0105, 0.7868, 0.3527], ["O", 0.6283, 0.4943, 0.7476], ["Al", 0.4988, 0.2432, 0.6208], ["O", 0.8911, 0.6371, 0.8537], ["O", 0.7958, 0.4524, 0.354], ["O", 0.9085, 0.5864, 0.5744], ["O", 0.4014, 0.6377, 0.3783], ["Y", 0.4426, 0.93, 0.4674], ["O", 0.6113, 0.3405, 0.2764], ["Al", 0.0959, 0.6565, 0.5744], ["O", 0.7863, 0.7749, 0.7913], ["Al", 0.7385, 0.2387, 0.462], ["O", 0.3434, 0.3366, 0.566], ["O", 0.2359, 0.7366, 0.4161], ["O", 0.0107, 0.2325, 0.5259], ["Y", 0.5903, 0.7016, 0.4865], ["Al", 0.0174, 0.9489, 0.3721], ["O", 0.3215, 0.1, 0.6206], ["O", 0.0323, 0.8704, 0.728], ["O", 0.9033, 0.6018, 0.442], ["O", 0.2591, 0.6307, 0.7337], ["O", 0.3039, 0.9951, 0.4401], ["O", 0.8795, 0.1429, 0.847], ["O", 0.7611, 0.6454, 0.2795], ["Al", 0.5056, 0.0974, 0.722], ["O", 0.1581, 0.7677, 0.8033], ["Y", 0.3794, 0.7906, 0.8036], ["Y", 0.8373, 0.346, 0.7058], ["O", 0.9302, 0.9677, 0.8805], ["O", 0.6025, 0.5086, 0.3753], ["Al", 0.9804, 0.2497, 0.7932], ["O", 0.1853, 0.0424, 0.5376], ["Al", 0.4305, 0.482, 0.6109], ["Al", 0.2179, 0.2136, 0.3796], ["Y", 0.6267, 0.8908, 0.3475], ["Al", 0.1908, 0.0397, 0.4679], ["O", 0.9246, 0.5724, 0.7066], ["Y", 0.1416, 0.7528, 0.7135], ["Y", 0.8097, 0.6901, 0.7115], ["O", 0.5038, 0.3938, 0.6497], ["O", 0.3068, 0.3484, 0.7335], ["Y", 0.1218, 0.1007, 0.7205], ["Y", 0.6433, 0.085, 0.5848], ["O", 0.1743, 0.68, 0.3119], ["Al", 0.4725, 0.3695, 0.7189], ["O", 0.2242, 0.6157, 0.222], ["Y", 0.73, 0.9453, 0.7854], ["O", 0.4313, 0.991, 0.5529], ["Y", 0.8748, 0.045, 0.4726], ["O", 0.2716, 0.2166, 0.4459], ["O", 0.575, 0.3135, 0.848], ["O", 0.4978, 0.7222, 0.2835], ["O", 0.3074, 0.3745, 0.3464], ["Al", 0.2198, 0.1639, 0.5878], ["Al", 0.0867, 0.6473, 0.2472], ["O", 0.1552, 0.3896, 0.7974], ["O", 0.6772, 0.5558, 0.4825], ["Al", 0.4408, 0.501, 0.3873], ["Y", 0.6984, 0.2037, 0.8415], ["Al", 0.9372, 0.2166, 0.3627], ["Y", 0.0703, 0.3354, 0.6131], ["O", 0.8446, 0.3042, 0.613], ["O", 0.7888, 0.8566, 0.5322], ["O", 0.8035, 0.7851, 0.6425], ["O", 0.224, 0.308, 0.8897], ["O", 0.0537, 0.7849, 0.2414], ["O", 0.1071, 0.1643, 0.6344], ["O", 0.9389, 0.4823, 0.2399], ["Y", 0.0283, 0.5497, 0.8398], ["Al", 0.0352, 0.3937, 0.5013], ["O", 0.1679, 0.0791, 0.8053], ["Al", 0.727, 0.4888, 0.4227], ["O", 0.6142, 0.3097, 0.5648], ["O", 0.2561, 0.6113, 0.863], ["O", 0.6199, 0.8965, 0.6181], ["O", 0.0114, 0.936, 0.4465], ["O", 0.5456, 0.7925, 0.7437], ["O", 0.0488, 0.3672, 0.6962], ["O", 0.6737, 0.0774, 0.4968], ["O", 0.318, 0.5142, 0.6511], ["Al", 0.7018, 0.801, 0.5964], ["O", 0.4436, 0.4921, 0.8388], ["H", 0.203, 0.5597, 0.1902], ["H", 0.899, 0.998, 0.2976], ["H", 0.5791, 0.3475, 0.2415], ["H", 0.5287, 0.7345, 0.247], ["H", 0.8227, 0.4358, 0.9112], ["H", 0.8749, 0.9181, 0.9111], ["H", 0.9079, 0.0575, 0.8671], ["H", 0.126, 0.2374, 0.8922]]}, "definitions": "The barrier for holes is the channel's valence edge less the insulator's, and that for electrons is the insulator's conduction edge less the channel's. By our own rule, the glass's valence edge passes over one filled level for every 20 anions, which in oxides usually puts it 0.2 to 0.7 eV under the highest, and with nitrogen can put it further. Its conduction edge passes over up to as many empty levels that are spread over fewer than ten atoms.", "run_times": ["r²SCAN and HSE06 on the channel in our DFT code, 2 runs (3 to 12 atoms): 8 to 30 s each on 16 vCPUs (AMD EPYC, Intel Xeon).", "melt, quench and vibrations of the glass with PET-MAD, 6 runs (110 atoms): 1,494 to 2,301 s each on 4 vCPUs (AMD EPYC).", "r²SCAN relaxation of the glass in our DFT code, 6 runs (110 atoms): 90 to 662 s each on 16 vCPUs (AMD EPYC, Intel Xeon).", "levels of the glass in our DFT code, once with HSE06 and twice with dielectric-dependent PBE0, 6 runs (110 atoms): 173 to 328 s each on 16 vCPUs (AMD EPYC, Intel Xeon).", "melt and quench of the film with PET-MAD, 16 runs (132 atoms): 1,125 to 2,177 s each on 4 vCPUs (AMD EPYC, Intel Xeon).", "relaxation of the sheet on the film with PET-MAD and D3, 16 runs (168 atoms): 234 to 1,370 s each on 4 vCPUs (AMD EPYC, Intel Xeon).", "r²SCAN+rVV10 relaxation of the stack in our DFT code, 16 runs (168 atoms): 54 to 119 s each on 16 vCPUs (AMD EPYC)."]}